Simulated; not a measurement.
{"formula": "NiTa2Te2O10", "space_group": "P-1", "property": "magnetic ordering temperature, exchange couplings and magnons", "method": {"name": "r²SCAN+U (U = 2.4 eV on Ni) fit to collinear orders' energies, with a classical Monte Carlo", "program": "The DFT code and UppASD 6.0.2", "known_error": "On oxides and fluorides with a U it was mostly too low, and came within a quarter of the measured ordering temperature for 7 of 9 in our first test but only 1 of 11 in a second, where it gave 0.1 to 2 times the measured one, and it was far too high for a ferromagnetic iodide."}, "notes": ["The couplings are from the energies of collinear orders, with the relaxed crystal held. 14 runs were made, in cells of up to 30 atoms. The k-meshes have 24 to 36 points.", "They are fitted to E = −Σ J e·e over pairs of unit vectors, so a positive J favours parallel spins. There are 7 couplings, out to 8.8 Å, which take in those of longer bonds. They have as many terms as there are energies, so nothing tests the fit.", "The magnons are from linear spin-wave theory without anisotropy.", "The Curie–Weiss temperature is much rougher than an ordering temperature, and can have the wrong sign where couplings compete.", "A coupling's neighbours are the number of such pairs that an atom of its first site has, on average.", "With the same couplings, quantum spins S would have mean-field and Curie–Weiss temperatures (S + 1)/S times as large as these classical ones.", "With a U the couplings and magnons may still be too strong. Classical spins order too low, which can hide that in the temperature.", "The values leave out spin–orbit coupling.", "The remaining notes are on the crystal's structure and ground state.", "In our tests on oxides of divalent Mn or Ni, the gap in r²SCAN with a U was mostly too narrow, by up to 1.8 eV.", "r²SCAN+U can choose the wrong magnetic order, or give one to a crystal that really has none."], "values": {"neel_temperature_K": 11, "mean_field_temperature_K": 16, "curie_weiss_temperature_K": -14, "model_keeps_the_order": true, "magnon_bandwidth_meV": 4.5, "fastest_magnon_speed_km_per_s": 3.0, "slowest_magnon_speed_km_per_s": 0.93, "mean_spins_with_what_they_induce_μB": {"Ni": 2.0}, "chief_couplings": [{"pair": "Ni–Ni", "distance_Å": 4.97, "neighbours": 2, "spins": "parallel", "J_meV": 0.16}, {"pair": "Ni–Ni", "distance_Å": 6.53, "neighbours": 2, "spins": "opposed", "J_meV": -0.86}, {"pair": "Ni–Ni", "distance_Å": 6.57, "neighbours": 2, "spins": "opposed", "J_meV": 0.0}, {"pair": "Ni–Ni", "distance_Å": 6.62, "neighbours": 2, "spins": "opposed", "J_meV": -0.12}, {"pair": "Ni–Ni", "distance_Å": 6.87, "neighbours": 2, "spins": "opposed", "J_meV": -0.96}, {"pair": "Ni–Ni", "distance_Å": 8.69, "neighbours": 2, "spins": "parallel", "J_meV": -0.02}, {"pair": "Ni–Ni", "distance_Å": 8.76, "neighbours": 2, "spins": "parallel", "J_meV": 0.0}]}, "structure": {"cell": {"a": 4.971, "b": 6.533, "c": 6.574, "alpha": 83.94, "beta": 71.57, "gamma": 68.77}, "sites": [["Ni", "1a", 0, 0, 0], ["Ta", "2i", 0.3518, 0.3853, 0.871], ["Te", "2i", 0.2727, 0.2024, 0.4042], ["O", "2i", 0.0161, 0.3009, 0.0343], ["O", "2i", 0.2766, 0.4017, 0.5978], ["O", "2i", 0.3068, 0.9679, 0.6686], ["O", "2i", 0.3261, 0.8723, 0.1617], ["O", "2i", 0.3993, 0.4135, 0.1776]], "relaxed_in": "r²SCAN+U (U = 2.4 eV on Ni)", "starting_structure": "a calculated one from the Open Quantum Materials Database"}, "ground_state": {"method": "r²SCAN+U", "program": "dft", "energy_above_hull_meV_per_atom": 24, "magnetic_order": "antiferromagnetic"}, "notes_on_the_results": {"notes": ["All of one atom's couplings add up to: Ni +4.17 meV. In such a sum each counts as positive where it favours this order. In the model, parallel spins lie 3.9 meV per spin above this order, with the structure held.", "In the model this order is stable against every small turn, so no spiral, canting or other order lies lower."]}, "run_times": {"this_property": ["r²SCAN+U single point, 14 runs (30 atoms, spin-polarised): from 10 s (24 k-points) to 26 s (36 k-points) on 16 vCPUs (AMD EPYC), summing to 3.7 min.", "UppASD, classical Heisenberg Monte Carlo temperature scan with the model's ground state and spin waves (2 spins and 14 couplings per cell, supercells of some thousands of spins): 16 s on 16 vCPUs (AMD EPYC).", "Together these used 63 vCPU-minutes."]}}